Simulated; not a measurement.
{"formula": "MgIr2Zn6", "space_group": "R-3m", "property": "plasma frequency and Fermi velocity", "method": {"name": "r²SCAN", "program": "The DFT code and BoltzTraP2 26.3.1", "known_error": "In our tests on 28 metals, its plasma frequencies missed the measured ones by 13% in the median and were mostly too high, most of all in the magnets Fe and FeSn, at 1.7 and 2.6 times the measured."}, "notes": ["BoltzTraP2 interpolated the bands from 3668 irreducible k-points. The sums over the Fermi surface are at 300 K, without spin–orbit coupling. The plasma frequency is Drude's, unscreened. All electrons are taken to have one mean free path λ, which isn't calculated. Correlations that make electrons heavier are left out."], "structure": {"cell": {"a": 7.326, "c": 8.093}, "sites": [["Mg", "3a", 0, 0, 0], ["Ir", "6c", 0, 0, 0.3233], ["Zn", "18g", 0.3286, 0, 0.5]], "relaxed_in": "r²SCAN", "starting_structure": "a calculated one from the Alexandria database"}, "values": {"plasma_frequency_eV": 3.66, "rms_fermi_velocity_1e5_m_per_s": 5.17, "resistivity_times_mean_free_path_1e-16_ohm_m2": 20.9, "lowest_plasma_frequency_eV": 2.85, "highest_plasma_frequency_eV": 4.01, "resistivity_times_mean_free_path_along_best_axis_1e-16_ohm_m2": 18.7, "resistivity_times_mean_free_path_along_worst_axis_1e-16_ohm_m2": 27.3}, "ground_state": {"method": "r²SCAN", "program": "dft", "energy_above_hull_meV_per_atom": 96, "magnetic_order": "none"}, "notes_on_the_results": {"notes": ["The plasma frequency is 4.01 eV in the ab plane and 2.85 along c, with a root mean square of 3.66. On their own k-mesh, these sums have 0.27 states per eV and atom at the Fermi level.", "The resistivity times λ is 18.7 × 10⁻¹⁶ Ω m² in the ab plane and 27.3 along c, with a harmonic mean of 20.9."]}, "run_times": {"this_property": ["r²SCAN single point with band energies (9 atoms, 500 k-points, bands at 85 k-points): 29 s on 4 vCPUs (Intel Xeon).", "r²SCAN single point with band energies, 9 runs (9 atoms, 500 k-points): from 6 s (bands at 213 k-points) to 43 s (bands at 1,834 k-points) on 16 vCPUs, summing to 2.5 min.", "BoltzTraP2, band interpolation and Boltzmann transport, 4 runs (9 atoms, 4 bands): from 6 s (85 irreducible k-points) to 21 s (1,340 irreducible k-points) on 4 vCPUs (AMD EPYC), summing to 42 s.", "BoltzTraP2, band interpolation and Boltzmann transport (9 atoms, 4 bands, 3,668 irreducible k-points): 52 s on 32 vCPUs (AMD EPYC).", "Together these used 72 vCPU-minutes."]}}